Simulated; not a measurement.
{"step": "AlH3(N(CH3)3)* → AlH3* + N(CH3)3*", "covered_by": "(MeCp)*, 5 in the cell, or 2.5 a nm²", "abbreviations": {"MeCp": "methylcyclopentadienyl, C6H7"}, "face": "Al₃Sc(111)", "about": "Part of a network of reactions for the thermal atomic layer deposition of Al3Sc on itself. The slab was cut from the crystal at rev-vdW-DF2's lattice (a = 4.094 Å), and is 7.3 Å thick, with its lowest 50% of atoms held and Al and Sc outermost. In rev-vdW-DF2 it had the lowest surface energy of 9 endings of 5 low-index faces that aren't polar, each in its smallest cell, at chemical potentials midway between those of the film's equilibria with its two neighbouring solids. In rev-vdW-DF2's tests of this slab with Cl, CO and an adatom, a finer k-mesh than the energies' moved an energy of adsorption by up to 0.03 eV (2.3%), a wider cell (where the site was the same) by 0.04 eV (2.8%), and more held layers by 0.11 eV (7.6%), where the percentages are of those energies' mean size.", "method": "Plane-wave PAW DFT in our DFT code. rev-vdW-DF2 made the structures and vibrations, from starts that learned potentials proposed, and r²SCAN+rVV10, optB88-vdW and RPBE are single points on those structures. optB88-vdW is close kin to rev-vdW-DF2, so their agreement shows little. RPBE has no dispersion, so it binds large fragments too weakly, to the slab and to each other. A star marks what is adsorbed. Energies are electronic, with no zero-point energy unless they say so. PET-MAD ran with D3 dispersion. The slab is Al84Sc28, with its lowest 56 atoms held, in a cell of 2.03 nm² by 27.5 Å, with a dipole correction. Its k-mesh is 2×2 shifted for structures and 2×2 shifted for energies, which are extrapolated from a Gaussian smearing of 0.2 eV. Each energy had a search for lower electronic states. rev-vdW-DF2's also tested for a magnet, and the other methods have spin only where it found one. In a bond or a structure the slab's atoms are marked (s) and the layer's (l), and z is from the slab's highest atom under the layer alone. Atoms count as bonded within 1.22 times the sum of their covalent radii plus 0.1 Å, and hollows of different stacking aren't told apart. Wavenumbers are with the slab held still, so by the reduced mass the stretch of a bond to one of its atoms is too low, by up to about half where that atom is much the lighter. The layer is held still too, so the stretch of a heavy atom's bond to one of its light atoms can be several times too low. The layer's copies are spectators, and whatever the equation names is added to them. Every structure has that same count, which stay whole on the slab but are arranged anew, and its energy is taken against the layer alone, as its own search arranged it, which needn't be the lowest way. What is added can squeeze the spectators into the rest of a small cell, which can cost more than on a wide face at this coverage. Only a metal atom that is added, bare or in a complex, may bond to spectators, and not if one of its ligands is their like. Any other bond to one counts as another species, and so as another step. Whether such a layer would form, or last at a process's temperature, isn't tested here. Each reactant and product is at its lowest found, in a cell of its own with the whole layer. But AlH3(N(CH3)3)* was sought by landing the free molecule, so a lower form may lie behind a barrier. A path may pass through such a form, and the values still count from the given one.", "the_layer_alone_in_rev-vdW-DF2": {"copies_by_their_bonds": {"C to 1 Sc (×5)": 5}, "it_rebuilds_the_face": "It moves atoms of the slab by up to about 1.3 Å."}, "search": "The learned potential PET-MAD began 18 scans and 40 guesses with the bonds half made, tried tops in 64 further arrangements of the spectators, and refined the lowest. DFT tried 3 of its lowest paths, and a lower one may exist. Moves between sites, of the spectators too, are taken to be faster than the step.", "known_errors": ["Against 15 barriers of small molecules on Ru, Rh, Ir and NiAl, derived from measurements (three are those of functionals that match molecular beams, one of them RPBE), the mean absolute error was 0.41 eV (46% of the mean size) in rev-vdW-DF2, 0.50 (55%) in r²SCAN+rVV10, 0.35 (39%) in optB88-vdW and 0.16 (18%) in RPBE. On average rev-vdW-DF2 put the 7 from the gas 0.56 eV (77%) too low, the 5 splittings on the surface 0.29 eV (31%) too low and the 3 recombinations 0.28 eV (22%) too high. In rev-vdW-DF2, 29 differences between them of over 0.2 eV (0.87 on average) were 58% off, and 86% had the right sign. So rev-vdW-DF2 missed our pass mark (0.2 eV and 25%, with differences under 50% off and 85% right in sign). RPBE met it. Trends between faces are barely tested. No measured case had a halogen, a precursor or a large ligand, or was on Mo or a silicide.", "In all 26 whole reactions that were checked against tabulated enthalpies (of metal halides, carbonyls and RuO₄), all four methods put the way from the gaseous precursor to the film too far uphill, by a mean 1.6 to 1.9 eV a molecule (47% to 57% of the mean size). Their spread doesn't show this error, and how it's shared among the steps is unknown.", "That check is of clean faces. Among spectators only two values were checked, water's binding among O on Ru and CO's barrier to burning among O on Rh (with 0.44 of a layer, against the measured 0.5), and the mean absolute error was 0.18 eV (20% of the mean size) in rev-vdW-DF2, 0.33 (37%) in r²SCAN+rVV10, 0.18 (21%) in optB88-vdW and 0.27 (30%) in RPBE. These are too few for a pass.", "A lower arrangement may exist. A fragment that is no step's reactant has seldom had such a start.", "Of 161 random states and tops on covered faces, a search twice as long from another seed found one lower by over 0.1 eV for 29 (18%), by 1.12 eV at most, and only a higher one for 25. It found one for 1 of the 2 that had none.", "In 14 random cases with no spin in the narrower cells, VASP's r²SCAN+rVV10 gave the saddles' heights over their two ends within 0.008 eV of this program's on average (1.0% of their mean size), and 0.04 eV at worst."], "outcome": "The top is a saddle that was converged on DFT's forces, with a negative curvature along its mode. DFT relaxations from its two sides gave the structures before and after it. Those could stop at 0.05 eV/Å, so either may be a shelf and no true minimum.", "top_above_the_reactants_eV": {"covered": {"rev-vdW-DF2": 0.55, "r²SCAN+rVV10": 0.58, "optB88-vdW": 0.56, "RPBE": 0.38, "range": "0.20 eV, 39% of their mean size (0.03 eV without RPBE)"}, "clean": {"rev-vdW-DF2": 0.65, "r²SCAN+rVV10": 0.76, "optB88-vdW": 0.63, "RPBE": 0.52}}, "top_above_the_free_molecule_eV": {"covered": {"rev-vdW-DF2": -0.32, "r²SCAN+rVV10": -0.36, "optB88-vdW": -0.43, "RPBE": 0.89, "range": "1.32 eV, 264% of their mean size (0.11 eV without RPBE)", "signs": "differ, but only by RPBE's"}, "clean": {"rev-vdW-DF2": -0.85, "r²SCAN+rVV10": -0.86, "optB88-vdW": -0.87, "RPBE": -0.18}}, "rise_of_the_top_from_the_clean_face_eV": {"rev-vdW-DF2": 0.53, "r²SCAN+rVV10": 0.51, "optB88-vdW": 0.44, "RPBE": 1.07, "range": "0.63 eV, 99% of their mean size (0.09 eV without RPBE)", "signs": "agree"}, "entrance": "PET-MAD pressed the molecule through the layer onto the slab and lifted it off in several ways, and DFT relaxed only the highest point of the lowest one or two, with the height of its centre held and springs that keep its bonds from stretching far, which can raise it. A point whose layer then moved by over 0.8 Å is passed over, so the easiest way in may be lower. It lay 5.2 Å from the slab, and at -0.39 eV against the free molecule in rev-vdW-DF2. So no clear barrier over the gas was seen, but the potential may hide one further in. The layer moved by up to 0.5 Å in that relaxation, so a point further in may lie higher.", "rates": {"about": "By transition-state theory, at kT/h over the highest in free energy of the top and the two sides, with no tunnelling, diffusion or count of equivalent paths. Where two fragments meet, a constant is per site, and is to be multiplied by both coverages. The adsorbate's atoms vibrate harmonically on a rigid slab, with imaginary modes and those under 50 cm⁻¹ raised to that, which understates the entropy of what is loosely bound. They leave out the layer's own vibrations and the entropy of its arrangements. The products apart have no energy here, so no rise to them is counted.", "°C": [200, 300, 400], "forward": {"rev-vdW-DF2_zero_point_change_to_the_top_eV": -0.06, "rev-vdW-DF2_prefactor_over_the_top_at_300_°C_per_s": "1.9e+12", "log10_rate_constant_per_s": {"rev-vdW-DF2": [7.0, 7.9, 8.6], "r²SCAN+rVV10": [6.8, 7.7, 8.4], "optB88-vdW": [7.0, 7.9, 8.6], "RPBE": [8.9, 9.5, 9.9], "range": [2.1, 1.8, 1.5], "range_without_RPBE": [0.2, 0.2, 0.2]}}, "from_the_gas": {"about": "Of an ideal gas that is trapped at every collision, and then either leaves or takes this step, on 15 sites a nm². It assumes a free way to where the path begins, which may be a ready hole in the layer, so the real chance may be orders of magnitude lower.", "collisions_per_site_and_s_at_10_Pa": [8600.0, 7800.0, 7200.0], "log10_chance_per_collision_if_the_way_in_is_free": {"rev-vdW-DF2": [-1.5, -1.9, -2.2], "r²SCAN+rVV10": [-1.1, -1.6, -2.0], "optB88-vdW": [-0.5, -1.1, -1.5], "RPBE": [-14.4, -12.6, -11.3], "range": [13.9, 11.5, 9.8], "range_without_RPBE": [1.0, 0.8, 0.7]}}}, "in_rev-vdW-DF2": {"apart": {"AlH3(N(CH3)3)*": "Al to 1 Sc; H to 1 Sc"}, "along_the_path": {"before": {"eV_against_the_top_on_the_structures_mesh": -0.51, "parting_Al1–N6_Å": 2.14, "bonded": "Al to 2 Al and 1 Sc; H to 1 Sc; H to 1 Al"}, "top": {"eV_against_the_top_on_the_structures_mesh": 0.0, "parting_Al1–N6_Å": 2.83, "bonded": "Al to 2 Al and 1 Sc; H to 1 Sc; H to 1 Al"}, "after": {"eV_against_the_top_on_the_structures_mesh": -0.1, "parting_Al1–N6_Å": 3.79, "bonded": "Al to 2 Al and 1 Sc; H to 1 Sc; H to 1 Al"}}, "at_the_top": {"bonds_to_the_slab_Å": {"Al1–Al(s)": [2.73, 2.87], "Al1–Sc(s)": [2.85], "H15–Sc(s)": [2.04], "H17–Al(s)": [1.82]}, "own_bonds_Å": {"C2–N6": 1.46, "N6–C7": 1.46, "N6–C11": 1.46, "Al1–H15": 1.67, "Al1–H16": 1.6, "Al1–H17": 1.76}, "bader_charge_e": -0.48, "bader_charges_e": {"Al1": 1.78, "C2": 0.32, "N6": -0.98, "C7": 0.33, "C11": 0.32}, "work_function_eV": {"the_layer_alone": 3.78, "with_it": 3.58}, "wavenumbers_cm-1": "37i 43 75 103 112 132 165 174 220 241 268 285 384 388 410 438 493 635 673 813 1005 1015 1023 1034 1076 1078 1107 1173 1181 1248 1258 1386 1388 1425 1431 1431 1433 1452 1454 1457 1543 1815 2845 2848 2858 2976 2981 2991 3028 3032 3036", "to_the_nearest_spectators_Å": ["H5–H(l) 2.10", "H3–H(l) 2.67", "Al1–H(l) 2.70"], "structure_Å": "Al1 0.00 0.00 1.04; C2 -2.87 -0.53 3.37; H3 -2.96 -1.61 3.20; H4 -3.42 -0.27 4.30; H5 -3.33 -0.01 2.52; N6 -1.45 -0.18 3.46; C7 -0.77 -1.02 4.44; H8 -0.94 -2.08 4.21; H9 0.31 -0.83 4.41; H10 -1.14 -0.83 5.47; C11 -1.26 1.23 3.80; H12 -1.70 1.87 3.03; H13 -1.72 1.49 4.78; H14 -0.18 1.45 3.86; H15 0.58 1.52 0.67; H16 0.91 -0.64 2.18; H17 -1.71 0.33 0.82; Sc(s) 0.78 1.34 -1.36; Al(s) 0.24 -1.53 -1.21; Al(s) -2.03 0.34 -0.97; H(l) -3.33 1.88 1.61; H(l) -3.99 -4.08 3.25; H(l) -1.20 -2.30 1.79"}}, "notes": ["AlH3(N(CH3)3)* is bound differently on the clean face (Al to 2 Al and 1 Sc; H to 1 Sc; H to 1 Al), so the two faces' values are of unlike states.", "Some of the clean face's values are from a cell of another width.", "In RPBE the reactant lies above the free molecule at this structure, so barriers and rates from that state mean little there."], "doubts": ["Some of these results are doubtful; see the notes after them."], "notes_on_the_results": {"doubts": ["AlH3(N(CH3)3)*, with the layer, moves an atom of the slab by about 1.48 Å, so it doesn't simply lie on the face as that was cut.", "On PET-MAD 16 of 112 starts of AlH3(N(CH3)3)* broke up, so it may split where it reaches the slab, as most of those starts put it in a ready hole in the layer. Its state is only the lowest that stayed whole.", "In rev-vdW-DF2 2 of 5 starts of AlH3(N(CH3)3)* on the clean face didn't stay as they were. The lowest of those became AlH2(N(CH3)3)* + H*, 0.21 eV below the given state, which may be short-lived.", "On PET-MAD 14 of 112 starts of AlH3(N(CH3)3)* on the clean face broke up, so it may split as it lands. Its state is only the lowest that stayed whole.", "The top, with the layer, moves an atom of the slab by about 1.4 Å, so it doesn't simply lie on the face as that was cut."]}, "run_times": ["a search for a fragment's layers with the learned potential PET-MAD (229 atoms): 9,139 s on 16 vCPUs (AMD EPYC).", "anneals by molecular dynamics, and relaxations with a learned potential, and not DFT (177 atoms): 82 s on one shared H100.", "relaxations with a learned potential, and not DFT (177 atoms): 2 s on one shared H100.", "rev-vdW-DF2 relaxation of a slab in our DFT code, 5 runs (177 atoms): 419 to 696 s each on 16 vCPUs (AMD EPYC).", "rev-vdW-DF2 single point on a slab in our DFT code, with a search for lower electronic states, 3 runs (177 to 194 atoms): 67 to 308 s each on 16 vCPUs (AMD EPYC, Intel Xeon).", "a search for a fragment's poses with the learned potential PET-MAD (129 atoms): 1,600 s on 16 vCPUs (AMD EPYC).", "a search for a step's saddles with the learned potential PET-MAD, 2 runs (129 to 194 atoms): 1,816 to 3,312 s each on 16 vCPUs (AMD EPYC, Intel Xeon).", "a search for a fragment's poses among spectators with the learned potential PET-MAD (194 atoms): 6,924 s on 16 vCPUs (Intel Xeon).", "rev-vdW-DF2 search for a saddle and its ends in our DFT code, with the learned potential PET-MAD choosing the steps (194 atoms): 17,150 s on 16 vCPUs (Intel Xeon).", "r²SCAN+rVV10 single point on a slab in our DFT code, with a search for lower electronic states, 2 runs (177 to 194 atoms): 192 to 336 s each on 16 vCPUs (AMD EPYC, Intel Xeon).", "optB88-vdW single point on a slab in our DFT code, with a search for lower electronic states, 2 runs (177 to 194 atoms): 61 to 118 s each on 16 vCPUs (AMD EPYC).", "RPBE single point on a slab in our DFT code, with a search for lower electronic states, 2 runs (177 to 194 atoms): 37 to 62 s each on 16 vCPUs (AMD EPYC).", "rev-vdW-DF2 force constants of an adsorbate by finite differences in our DFT code, 3 runs (194 atoms): 880 to 4,186 s each on 16 vCPUs (AMD EPYC, Intel Xeon)."]}